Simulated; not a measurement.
{"formula": "YRhCu2", "space_group": "I4/mmm", "property": "electric field gradients and quadrupole couplings", "method": {"name": "r²SCAN", "program": "dft", "known_error": "In our tests on 74 crystals, 83 quadrupole couplings of various elements lay typically 10% from the measured ones, and within 25% four times in five, though small ones can be far off."}, "notes": ["The gradients are for atoms at rest. Vzz is the tensor's principal value of largest size. A coupling is the size of eQVzz/h, for the isotope's tabulated quadrupole moment Q (Stone, IAEA, INDC(NDS)-0833, 2021)."], "caution": "Some of these results are doubtful; see the notes after them.", "values": {"sites": {"Y": {"Vzz_1e21_V_per_m2": 0.22, "asymmetry": 0.0}, "Rh": {"Vzz_1e21_V_per_m2": -18.2, "asymmetry": 0.0}, "Cu": {"Vzz_1e21_V_per_m2": 0.63, "asymmetry": 0.0, "Vzz_axis": "along c", "isotope": "63Cu", "quadrupole_coupling_size_MHz": 3.36, "highest_NQR_line_MHz": 1.68}}}, "structure": {"cell": {"a": 3.857, "c": 8.388}, "sites": [["Y", "2a", 0, 0, 0], ["Rh", "2b", 0, 0, 0.5], ["Cu", "4d", 0, 0.5, 0.25]], "relaxed_in": "r²SCAN", "starting_structure": "a calculated one from the Alexandria database"}, "ground_state": {"method": "r²SCAN", "program": "dft", "energy_above_hull_meV_per_atom": 112, "magnetic_order": "none"}, "notes_on_the_results": {"notes": ["By Löwdin's projections, Cu's d orbitals hold 9.74 electrons, and dxy + dx²−y² − (dxz + dyz)/2 − dz² is +0.01, with z along the axis of Vzz. These counts move charge from anions to cations, so they compare only between sites with like neighbours, and to about 0.03 electron. A positive imbalance makes Vzz more positive, but uneven p orbitals, which aren't counted, often outweigh it.", "At Y and Rh, a coarser mesh of k-points may change the gradient by up to a quarter, or by 0.04 × 10²¹ V/m² where it is small."]}, "run_times": {"this_property": ["r²SCAN single point with electric field gradients (4 atoms, 16,200 k-points): 14 s on 16 vCPUs (AMD EPYC).", "r²SCAN single point with electric field gradients (4 atoms, 6,615 k-points): 28 s on 4 vCPUs (Intel Xeon).", "r²SCAN single point (4 atoms, 3,456 k-points): 25 s on 4 vCPUs (Intel Xeon).", "Together these used 7.3 vCPU-minutes."]}}